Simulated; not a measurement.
{"formula": "UIrGa5", "space_group": "P4/mmm", "property": "relaxed structure and formation energy", "method": {"name": "r²SCAN", "program": "dft", "known_error": "On compounds of Pa to Cm in our tests, with or without rVV10, it missed over 50 measured formation enthalpies by 0.07 to 0.08 eV per atom and 147 volumes by 2.2% on average."}, "notes": ["A learned potential took the relaxation's first steps, and DFT finished it. No distortion of lower symmetry was looked for, except any that an order of spins or orbitals brings, so the crystal may be unstable against one.", "The values with spin–orbit coupling rest on a further run, with no atom moved and the spins started along c. All the others leave it out. With Pa to Cm we haven't tested the coupling's effect on the formation energy, which can differ much between functionals.", "The hull is built from a list of measured and predicted phases of these elements, in the same method. Most of those were relaxed by a learned potential and then loosely by DFT, which in a few left the potential's cell as it was.", "In our tests the cohesive energies of 22 transition metals missed by 0.4 eV per atom on average, and a compound carries its elements' errors in proportion.", "In our tests the cohesive energies of Th to Cm missed by up to 1 eV per atom.", "The states at the Fermi level are averaged over about 0.1 eV.", "A label such as Ga1 counts that element's sites, in the structure's order.", "The formation energy is relative to α-U, fcc Ir and α-Ga.", "Our list of phases has no other structure of this formula, so none was compared.", "A partly filled 5f shell has several states in r²SCAN, and a calculation can end in one that is up to 0.1 eV per atom above the lowest, with another gap and another ranking of the magnetic orders. In our tests, r²SCAN's volumes for metals with moments on uranium ran from 4% too small to 7% too large.", "The moments on uranium are the spins alone, without the orbital moment, which opposes the spin and is usually as large or larger. The real moments on uranium, and their order, may be quite different, and in many such metals they vanish.", "Uranium has no stable isotope, so this crystal is radioactive.", "r²SCAN can give a metal moments that are too large, or that the real one lacks, and can choose the wrong order."], "caution": "Some of these results are doubtful; see the notes after them.", "values": {"formation_energy_eV_per_atom": -0.538, "energy_above_hull_meV_per_atom": 0, "cohesive_energy_eV_per_atom": 4.36, "band_gap_eV": 0.0, "states_at_fermi_level_per_eV_per_atom": 0.18, "unenhanced_sommerfeld_coefficient_mJ_per_K2_per_mol_of_atoms": 0.42, "density_g_per_cm3": 10.23, "volume_Å3_per_atom": 18.07, "magnetic_order": "antiferromagnetic", "kind_of_order_is_decided_in_this_method": true, "net_moment_μB_per_formula_unit": 0.0, "formation_energy_with_spin_orbit_eV_per_atom": -0.539, "band_gap_with_spin_orbit_eV": 0.0, "states_at_fermi_level_with_spin_orbit_per_eV_per_atom": 0.15, "dimensions_of_bonding": 3, "is_polar": false, "nearest_neighbours_Å": {"Ir–Ga": 2.54, "Ga–Ga": 2.69, "U–Ga": 2.97}, "neighbours": {"U": "12 Ga (8 at 2.97 and 4 at 3.06 Å) and 2 Ir at 3.38 Å", "Ir": "8 Ga at 2.54 Å and 2 U at 3.38 Å", "Ga1": "8 Ga at 2.97 Å and 4 U at 3.06 Å [cuboctahedron]", "Ga2": "2 Ir at 2.54 Å, 7 Ga (1 at 2.69, 2 at 2.97 and 4 at 3.06 Å) and 2 U at 2.97 Å"}, "lowest_mixture_of_other_formulas": [{"formula": "U2Ir3Ga9", "space_group": "Cmcm", "share_of_atoms": 0.387, "formation_energy_eV_per_atom": -0.585, "structure_is_from": "the Materials Project"}, {"formula": "U4IrGa12", "space_group": "Im-3m", "share_of_atoms": 0.372, "formation_energy_eV_per_atom": -0.483, "structure_is_by_analogy": true}, {"formula": "Ir3Ga16", "space_group": "Ccce", "share_of_atoms": 0.241, "formation_energy_eV_per_atom": -0.278, "structure_is_by_analogy": true}], "energy_above_that_mixture_meV_per_atom": -65}, "measured": ["Measured at an unlisted temperature: a = 4.317 Å and c = 6.745 Å (Grin et al., Journal of the Less-Common Metals 121, 497, 1986; COD 1523753). The relaxed volume is 0.6% larger. In the measured cell, the relaxed fractional coordinates put every atom within 0.08 Å of its measured place.", "Measurements find no magnetic order (quoted by Kaneko et al., Physica B Condensed Matter, 2003).", "Measured: volume 17.96 Å³/atom (diffraction)."], "structure": {"cell": {"a": 4.323, "c": 6.767}, "sites": [["U", "1a", 0, 0, 0], ["Ir", "1b", 0, 0, 0.5], ["Ga", "1c", 0.5, 0.5, 0], ["Ga", "4i", 0, 0.5, 0.3015]], "relaxed_in": "r²SCAN", "before_relaxation": {"source": "a measured one from the Crystallography Open Database", "space_group": "P4/mmm", "cell": {"a": 4.317, "c": 6.745}, "sites": [["U", "1a", 0, 0, 0], ["Ir", "1b", 0, 0, 0.5], ["Ga", "1c", 0.5, 0.5, 0], ["Ga", "4i", 0, 0.5, 0.313]]}}, "notes_on_the_results": {"notes": ["The relaxed crystal is itself among the listed phases, and the Materials Project or the COD lists a sample in its space group.", "It has no gap, as the valence and conduction bands overlap, by at least 0.26 eV. DFT can miss strong correlation in the 5f bands of uranium, so the real states at the Fermi level may be quite different.", "With spin–orbit coupling it has no gap, as the valence and conduction bands overlap by at least 0.10 eV. Without it there is none, as they overlap by at least 0.26 eV. The two overlaps come from different k-points, so a change in them needn't all be the coupling's."]}, "run_times": {"relaxation_and_ground_state": ["r²SCAN single point, 10 runs: from 12 s (7 atoms, 384 k-points, light settings) to 1.9 min (7 atoms, 640 k-points, spin-polarised) on 4 vCPUs (AMD EPYC), summing to 9.1 min.", "r²SCAN single point, 4 runs (spin-polarised): from 17 s (14 atoms, 192 k-points, light settings) to 58 s (28 atoms, 100 k-points, light settings) on 16 vCPUs (AMD EPYC), summing to 2.3 min.", "r²SCAN relaxation, 3 runs (spin-polarised): from 57 s (7 atoms, 294 k-points, 8 steps) to 92 s (14 atoms, 147 k-points, 5 steps) on 16 vCPUs (AMD EPYC), summing to 3.7 min.", "r²SCAN single point with band energies, 4 runs (14 atoms, 392 k-points, spin-polarised): from 39 s (bands at 33 k-points) to 1.9 min (bands at 99 k-points) on 16 vCPUs, summing to 5.1 min.", "r²SCAN single point with density of states (14 atoms, 75 k-points, 600-point k-mesh for the density of states, spin-polarised): 27 s on 16 vCPUs (AMD EPYC).", "r²SCAN+SOC single point with density of states (14 atoms, 75 k-points, 600-point k-mesh for the density of states): 3.0 min on 16 vCPUs (AMD EPYC).", "r²SCAN+SOC single point with band energies (14 atoms, 75 k-points, bands at 12 k-points): 1.7 min on 16 vCPUs (AMD EPYC).", "Together these used 4.9 vCPU-hours."]}}